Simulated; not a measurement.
{"formula": "Eu5Ta4O15", "space_group": "P-3m1", "property": "plasma frequency and Fermi velocity", "method": {"name": "r²SCAN", "program": "The DFT code and BoltzTraP2 26.3.1", "known_error": "In our tests on 28 metals, its plasma frequencies missed the measured ones by 13% in the median and were mostly too high, most of all in the magnets Fe and FeSn, at 1.7 and 2.6 times the measured."}, "notes": ["BoltzTraP2 interpolated the bands from 568 irreducible k-points. The sums over the Fermi surface are at 300 K, without spin–orbit coupling. The plasma frequency is Drude's, unscreened. All electrons are taken to have one mean free path λ, which isn't calculated. Correlations that make electrons heavier are left out.", "r²SCAN puts europium's filled 4f states too high, so the real crystal may be a semiconductor, with no Fermi surface.", "These are the figures of the magnetic order that is given, and can change much with that order.", "The remaining notes are on the crystal's structure and ground state.", "A real form can lie above another if it is made at high pressure or temperature. DFT can also misrank two forms, as r²SCAN puts rutile above anatase, and hcp Co above bcc.", "r²SCAN can make the volume of a compound of divalent Eu 5% too small.", "r²SCAN can choose the wrong magnetic order in a metal."], "caution": "Some of these results are doubtful; see the notes after them.", "structure": {"cell": {"a": 5.638, "c": 11.475}, "sites": [["Eu", "1a", 0, 0, 0], ["Eu", "2d", "1/3", "2/3", 0.2255], ["Eu", "2d", "1/3", "2/3", 0.5587], ["Ta", "2c", 0, 0, 0.3174], ["Ta", "2d", "1/3", "2/3", 0.896], ["O", "3e", 0.5, 0, 0], ["O", "6i", 0.164, 0.836, 0.8055], ["O", "6i", 0.1701, 0.8299, 0.3928]], "relaxed_in": "r²SCAN", "starting_structure": "a calculated one from the Materials Project"}, "values": {"plasma_frequency_eV": 0.46, "rms_fermi_velocity_1e5_m_per_s": 0.88, "resistivity_times_mean_free_path_1e-16_ohm_m2": 338, "lowest_plasma_frequency_eV": 0.24, "highest_plasma_frequency_eV": 0.53, "resistivity_times_mean_free_path_along_best_axis_1e-16_ohm_m2": 254, "resistivity_times_mean_free_path_along_worst_axis_1e-16_ohm_m2": null, "spin_polarisation_of_current_percent": 72}, "ground_state": {"method": "r²SCAN", "program": "dft", "energy_above_hull_meV_per_atom": 25, "magnetic_order": "ferrimagnetic", "kind_of_order_is_decided_in_this_method": false}, "notes_on_the_results": {"notes": ["The plasma frequency is 0.53 eV in the ab plane and 0.24 along c, with a root mean square of 0.46.", "The resistivity times λ is 254 × 10⁻¹⁶ Ω m² in the ab plane and 1000 along c, with a harmonic mean of 338. A product of over 999 isn't given as a value, since it is only rough, and the k-mesh's noise can make it far too low.", "The mean plasma frequency is 0.42 eV for the majority spin and 0.17 eV for the minority spin, which add in squares. In these sums the two spins have 0.12 and 0.01 states per eV and atom, with root-mean-square velocities of 0.86 and 1.09 × 10⁵ m/s. With one relaxation time, the current's spin polarisation is 72%, in favour of the majority spin.", "In this method it has few carriers, whose number rests on a slight overlap of the bands, so these figures are only rough.", "The remaining notes are on the crystal's structure and ground state.", "The crystal lies 25 meV per atom above another structure of this formula, one built by analogy with a form of Sr₅Ta₄O₁₅, in space group P-3c1.", "The magnetic order is undecided, since the lowest states are too close to rank with confidence.", "r²SCAN puts europium's filled 4f states too high, which often closes a gap, and then makes its magnetic order unreliable. In that functional the crystal's electrons nearly fill whole bands, so the real one may well be a semiconductor.", "Spin–orbit coupling takes the ground state's density of states at the Fermi level from 0.23 to 0.00 per eV per atom."]}, "run_times": {"this_property": ["r²SCAN single point with band energies, 7 runs (24 atoms, 450 k-points, spin-polarised): from 38 s (bands at 31 k-points) to 2.5 min (bands at 568 k-points) on 16 vCPUs (AMD EPYC), summing to 11 min.", "BoltzTraP2, band interpolation and Boltzmann transport, 4 runs (24 atoms, 37 bands): from 6 s (31 irreducible k-points) to 12 s (568 irreducible k-points) on 4 vCPUs (AMD EPYC), summing to 35 s.", "Together these used 3.0 vCPU-hours."]}}